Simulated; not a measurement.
{"formula": "LiCe2Br8", "space_group": "C2/m", "property": "magnetic ordering temperature, exchange couplings and magnons", "method": {"name": "r²SCAN linear response, with a classical Monte Carlo", "program": "The DFT code and UppASD 6.0.2", "known_error": "Our tests had too few crystals with such spins to give its error, but a weak ferromagnet's temperature can be over ten times too high."}, "notes": ["These values belong to the calculated collinear order, which may well not be the real one, and another order would have others.", "The spins are turned slightly, with all the electrons free to relax, and the energy is mapped on E = −Σ J e·e over pairs of unit vectors, so a positive J favours parallel spins.", "The response is on a k-mesh of 270 points, with 122 empty bands and a smearing of 0.1 eV.", "The Curie–Weiss temperature is much rougher than an ordering temperature, and can have the wrong sign where couplings compete.", "The remaining notes are on the crystal's structure and ground state.", "r²SCAN leaves the 4f electron of trivalent Ce at the Fermi level, which can make an insulator a metal. A partly filled 4f shell has several states in r²SCAN, and a calculation can end in one that is up to 0.1 eV per atom above the lowest.", "Without a U, r²SCAN+rVV10 can turn an insulating oxide or halide with moments into a metal.", "r²SCAN+rVV10 can give a metal moments that are too large, or that the real one lacks, and can choose the wrong order."], "caution": "Some of these results are doubtful; see the notes after them.", "values": {"neel_temperature_K": null}, "structure": {"cell": {"a": 19.624, "b": 4.048, "c": 8.082, "beta": 92.74}, "sites": [["Li", "2a", 0, 0, 0], ["Ce", "4i", 0.3478, 0, 0.6943], ["Br", "4i", 0.0988, 0, 0.5153], ["Br", "4i", 0.1402, 0, 0.0319], ["Br", "4i", 0.2667, 0, 0.3262], ["Br", "4i", 0.491, 0, 0.7814]], "relaxed_in": "r²SCAN+rVV10", "starting_structure": "a calculated one from the Alexandria database"}, "ground_state": {"method": "r²SCAN+rVV10", "program": "dft", "energy_above_hull_meV_per_atom": 27, "magnetic_order": "antiferromagnetic", "kind_of_order_is_decided_in_this_method": false}, "notes_on_the_results": {"notes": ["Because of the f moments of Ce, none of the figures below is given as a value.", "An oxide or a halide without a gap is often a false metal, whose couplings can be far from the real crystal's.", "In this calculation it is a metal. Its spins are Ce 0.50 μB, with what they induce around them. Spin–orbit coupling is left out, and the functional describes the f moments of Ce badly, so what follows may be far from the truth.", "The chief couplings in meV, each with the first atom's number of such neighbours and how their spins lie: Ce–Ce +9.2 (1 at 4.05 Å, parallel), +1.1 (1 at 4.05 Å, parallel), +0.09 (2 at 5.25 Å, opposed), −0.03 (2 at 7.98 Å, opposed), −0.38 (1 at 8.09 Å, parallel), 0.00 (3 at 8.09 Å, parallel).", "All of one atom's couplings add up to: Ce +9.83 meV. In such a sum each counts as positive where it favours this order. The model fades them out between 7 and 14 Å, and each sum is of the faded ones, though the chief couplings are given whole. Pairs that the crystal's symmetry relates have different couplings in this order, which no Heisenberg model on a rigid lattice would give. The couplings are therefore averaged, and then add up to: Ce +9.83 meV. In the model, parallel spins lie 0.15 meV per spin below this order, with the structure held.", "Cooled in UppASD, the model ends in another collinear order, 0.20 meV per spin below this order. That gain is 4.0% of the cooled state's energy. In that state the Ce–Ce pairs at 5.25 Å that are opposed in this order have a mean cosine of +1.00, and the Ce–Ce pairs at 6.71 Å that are opposed in this order have a mean cosine of +1.00. That is for the averaged couplings. With those that were calculated, a small turn lowers this order's energy.", "In a classical Monte Carlo (UppASD) the cooled state orders at 7.6 K, against 40 K in mean field. That state isn't the collinear order that was calculated. Its couplings of over a twentieth of the strongest join the spins only into chains. The Monte Carlo's figure then rests on what little holds the order together, and on the shape of the sample that was simulated, so it isn't given as a value. Whether and where the real crystal orders would also depend on quantum fluctuations and on the anisotropy, which is left out. The Curie–Weiss temperature is +39 K. In a ferrimagnet the Curie–Weiss temperature describes only the susceptibility far above the transition, and says little about the transition itself.", "The remaining notes are on the crystal's structure and ground state.", "The crystal's relaxation moved far from the starting structure.", "The magnetic order is undecided, since the lowest states are too close to rank with confidence.", "The ground state's Fermi level lies about 0.1 eV above a gap of about 0.3 eV, with 1 electron between them for every 11 atoms."]}, "run_times": {"this_property": ["r²SCAN single point (11 atoms, 60 k-points, spin-polarised, light settings): 1.9 min on 4 vCPUs (Intel Xeon).", "r²SCAN single point with exchange couplings (11 atoms, 270 k-points, spin-polarised): 16 min on 32 vCPUs (Intel Xeon).", "UppASD, classical Heisenberg Monte Carlo temperature scan with the model's ground state (2 spins and 70 couplings per cell, supercells of some thousands of spins): 22 s on 16 vCPUs (AMD EPYC).", "Together these used 8.8 vCPU-hours."]}}